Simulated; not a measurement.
{"formula": "Ba2InGaSe5", "space_group": "Cmc2_1", "property": "phonon spectrum", "method": {"name": "harmonic phonons by finite displacements in r²SCAN+rVV10", "program": "The DFT code for the forces and phonopy 4.13 for the dynamical matrices, with our own scripts for the force constants, their interpolation and the sums", "known_error": "In our tests of r²SCAN on insulators without moments, the highest optical frequency at Γ, without any longitudinal shift, was typically 1.3% from the measured one (91 crystals) and the entropy at 298 K 1.2% (62), with nine in ten within about 6 and 4%, but one soft polar mode was 30% too low. Those tests had phonopy's usual interpolation, and not this one, which hasn't been tested against measurement. It's least sure for the softest sound waves, which it can make too stiff or too soft, and so for the displacements, above all in layers, chains or molecules."}, "notes": ["The force constants are from frozen waves at 6 distinct wavevectors, on a superlattice that is at least 8 Å across.", "The LO–TO splitting is from Born charges and ε∞ found by perturbation theory with r²SCAN.", "The optical frequencies at Γ are without the shift of the longitudinal modes.", "On a superlattice under 10 Å across the displacements may be off by 5% or more, since it has few of the long waves on which they rest.", "The sums over the modes are given whether or not the crystal survives to each temperature, and leave out anharmonicity and thermal expansion.", "An instability between the calculated wavevectors could be missed, as could a weak one to a uniform strain.", "The Debye temperature is that of a Debye spectrum with the same mean frequency, and can lie far from the usual one, which rests on the sound waves.", "Wavevectors q are in the reciprocal axes of the conventional cell. After ≡ comes the shortest equivalent one.", "The remaining notes are on the crystal's structure and ground state.", "The gap in r²SCAN+rVV10 is typically 20 to 30% too narrow, by our tests."], "structure": {"cell": {"a": 4.103, "b": 19.415, "c": 12.878}, "sites": [["Ba", "4a", 0, 0.1162, 0], ["Ba", "4a", 0, 0.1232, 0.3791], ["In", "4a", 0, 0.2212, 0.6605], ["Ga", "4a", 0, 0.4377, 0.2424], ["Se", "4a", 0, 0.0463, 0.6372], ["Se", "4a", 0, 0.286, 0.0206], ["Se", "4a", 0, 0.3163, 0.3013], ["Se", "4a", 0, 0.3539, 0.6884], ["Se", "4a", 0, 0.4965, 0.4033]], "relaxed_in": "r²SCAN+rVV10", "starting_structure": "a calculated one from the Alexandria database"}, "values": {"has_imaginary_modes": false, "highest_frequency_cm-1": 282, "optical_frequencies_at_gamma_cm-1": [34, 39, 43, 45, 47, 48, 52, 57, 62, 63, 65, 65, 65, 69, 75, 77, 77, 78, 89, 90, 91, 102, 109, 113, 114, 116, 123, 127, 128, 129, 133, 143, 146, 147, 147, 152, 155, 162, 169, 174, 178, 184, 184, 194, 195, 196, 198, 221, 223, 267, 281], "highest_longitudinal_frequency_at_gamma_cm-1": 282, "frequencies_at_zone_boundary_cm-1": {"q = (1, 0, 0) ≡ (0, 1, 0)": [20, 30, 33, 33, 35, 35, 43, 46, 49, 50, 56, 59, 59, 62, 65, 70, 71, 74, 76, 76, 83, 84, 88, 90, 103, 109, 111, 114, 121, 124, 128, 129, 131, 131, 143, 146, 147, 147, 155, 159, 166, 172, 174, 177, 182, 187, 195, 196, 200, 205, 228, 234, 267, 282], "q = (0, 0, 1/2)": [21, 21, 29, 29, 41, 41, 45, 45, 53, 53, 53, 53, 61, 61, 68, 68, 72, 72, 74, 74, 85, 85, 95, 95, 105, 105, 114, 114, 118, 118, 130, 130, 131, 131, 145, 145, 150, 150, 157, 157, 168, 168, 179, 179, 185, 185, 195, 195, 197, 197, 222, 222, 279, 279], "q = (1, 0, 1/2) ≡ (0, 1, 1/2)": [23, 23, 37, 37, 40, 40, 44, 44, 48, 48, 55, 55, 61, 61, 67, 67, 74, 74, 76, 76, 85, 85, 86, 86, 105, 105, 115, 115, 119, 119, 129, 129, 130, 130, 145, 145, 152, 152, 155, 155, 168, 168, 176, 176, 185, 185, 195, 195, 203, 203, 228, 228, 277, 277], "q = (1/2, 1/2, 0)": [36, 36, 50, 51, 54, 59, 63, 65, 68, 71, 74, 76, 77, 78, 83, 83, 85, 86, 89, 91, 100, 102, 108, 110, 112, 113, 123, 126, 130, 133, 135, 138, 140, 148, 148, 149, 151, 155, 157, 161, 167, 167, 175, 176, 182, 184, 190, 190, 205, 205, 210, 213, 251, 255], "q = (1/2, 1/2, 1/2)": [36, 36, 51, 51, 56, 56, 65, 65, 72, 72, 74, 74, 78, 78, 81, 81, 84, 84, 89, 89, 102, 102, 111, 111, 115, 115, 124, 124, 128, 128, 137, 137, 145, 145, 149, 149, 153, 153, 159, 159, 167, 167, 176, 176, 183, 183, 190, 190, 205, 205, 211, 211, 253, 253]}, "dispersion_cm-1": {"(ζ, 0, 0)": {"ζ = 0": [0, 0, 0, 34, 39, 43, 45, 47, 48, 52, 57, 62, 63, 65, 65, 66, 69, 75, 77, 77, 78, 89, 90, 94, 102, 109, 113, 114, 116, 123, 127, 128, 129, 135, 146, 147, 147, 152, 155, 162, 169, 170, 174, 178, 184, 184, 194, 195, 198, 221, 223, 225, 267, 281], "ζ = 1/2*": [36, 36, 50, 51, 54, 58, 64, 65, 67, 72, 73, 76, 78, 78, 82, 84, 86, 86, 88, 92, 100, 102, 108, 110, 112, 113, 123, 126, 130, 134, 135, 136, 141, 148, 148, 149, 151, 156, 157, 161, 167, 167, 175, 176, 182, 184, 190, 190, 205, 205, 210, 213, 251, 255], "ζ = 1": [20, 30, 33, 33, 35, 35, 43, 46, 49, 50, 56, 59, 59, 62, 65, 70, 71, 74, 76, 76, 83, 84, 88, 90, 103, 109, 111, 114, 121, 124, 128, 129, 131, 131, 143, 146, 147, 147, 155, 159, 166, 172, 174, 177, 182, 187, 195, 196, 200, 205, 228, 234, 267, 282]}, "(0, ζ, 0)": {"ζ = 0": [0, 0, 0, 34, 40, 43, 45, 47, 52, 57, 57, 62, 63, 65, 65, 65, 69, 75, 77, 77, 78, 90, 90, 91, 103, 109, 113, 114, 117, 123, 127, 128, 129, 133, 143, 146, 147, 149, 152, 162, 166, 174, 174, 181, 184, 185, 194, 195, 196, 205, 223, 236, 267, 282], "ζ = 1/2*": [14, 18, 21, 32, 38, 41, 44, 47, 51, 53, 54, 59, 62, 62, 65, 71, 74, 74, 75, 76, 80, 82, 91, 93, 104, 107, 112, 114, 121, 124, 127, 128, 130, 132, 143, 146, 147, 148, 153, 160, 166, 173, 174, 180, 183, 186, 195, 196, 198, 205, 225, 235, 267, 282], "ζ = 1": [20, 30, 33, 33, 35, 35, 43, 46, 49, 50, 56, 59, 59, 62, 65, 70, 71, 74, 76, 76, 83, 84, 88, 90, 103, 109, 111, 114, 121, 124, 128, 129, 131, 131, 143, 146, 147, 147, 155, 159, 166, 172, 174, 177, 182, 187, 195, 196, 200, 205, 228, 234, 267, 282]}, "(0, 0, ζ)": {"ζ = 0": [0, 0, 0, 35, 39, 43, 45, 47, 48, 52, 57, 62, 63, 65, 65, 69, 70, 75, 77, 77, 78, 89, 91, 92, 102, 110, 114, 114, 116, 123, 128, 128, 129, 133, 143, 146, 147, 151, 155, 161, 167, 169, 178, 181, 184, 187, 195, 196, 196, 198, 221, 223, 277, 281], "ζ = 1/4*": [11, 15, 21, 30, 40, 42, 45, 48, 49, 51, 56, 56, 65, 66, 66, 66, 70, 73, 74, 76, 80, 90, 92, 93, 103, 108, 114, 115, 115, 121, 129, 129, 129, 133, 144, 146, 148, 151, 155, 160, 167, 169, 179, 180, 184, 186, 195, 196, 196, 198, 222, 223, 278, 280], "ζ = 1/2": [21, 21, 29, 29, 41, 41, 45, 45, 53, 53, 53, 53, 61, 61, 68, 68, 72, 72, 74, 74, 85, 85, 95, 95, 105, 105, 114, 114, 118, 118, 130, 130, 131, 131, 145, 145, 150, 150, 157, 157, 168, 168, 179, 179, 185, 185, 195, 195, 197, 197, 222, 222, 279, 279]}}, "density_of_states": {"bin_width_cm-1": 20, "percent_of_modes": [0, 5, 11, 14, 11, 10, 10, 13, 9, 6, 6, 1, 2, 2, 0]}, "mean_frequency_cm-1": 122, "mean_frequency_by_element_cm-1": {"Ba": 88, "In": 107, "Ga": 168, "Se": 130}, "debye_temperature_of_the_mean_frequency_K": 234, "widest_gap_cm-1": 15, "branch_groups": [{"branches": 52, "range_cm-1": [0, 236], "kinetic_energy_percent": {"Se": 56, "Ba": 23, "In": 12}}, {"branches": 2, "range_cm-1": [251, 282], "kinetic_energy_percent": {"Ga": 60, "Se": 39}}], "zero_point_energy_meV_per_atom": 22.7, "vibrational_free_energy_meV_per_atom": {"50 K": 21, "100 K": 15, "200 K": -12, "298 K": -50, "600 K": -211, "1000 K": -484}, "vibrational_entropy_J_per_K_mol_atoms": {"50 K": 7.0, "100 K": 17.6, "200 K": 32.5, "298 K": 41.9, "600 K": 59.0, "1000 K": 71.7}, "isochoric_heat_capacity_J_per_K_mol_atoms": {"50 K": 11.3, "100 K": 19.0, "200 K": 23.1, "298 K": 24.1, "600 K": 24.7, "1000 K": 24.9}, "isochoric_specific_heat_at_298_K_J_per_g_K": 0.254, "mean_on_site_force_constant_N_per_m": {"Ba": 74, "In": 99, "Ga": 140, "Se": 92}, "rms_displacement_along_one_axis_at_298_K_Å": {"Ba": 0.114, "In": 0.127, "Ga": 0.114, "Se": 0.119}, "rms_displacement_along_one_axis_at_0_K_Å": {"Ba": 0.041, "In": 0.044, "Ga": 0.046, "Se": 0.046}, "rms_displacement_by_axis_at_298_K_Å": {"Ba": {"a": 0.094, "b": 0.126, "c": 0.12}, "In": {"a": 0.1, "b": 0.156, "c": 0.119}, "Ga": {"a": 0.107, "b": 0.118, "c": 0.115}, "Se": {"a": 0.108, "b": 0.135, "c": 0.112}}}, "ground_state": {"method": "r²SCAN+rVV10", "program": "dft", "energy_above_hull_meV_per_atom": 30, "magnetic_order": "none"}, "notes_on_the_results": {"notes": ["For the interpolation, each force constant, apart from the dipoles' part, which is summed by Ewald's method, is shared among its pair's periodic images, with weights that fall as the seventh power of their distance, and the shares are then adjusted to meet Born and Huang's conditions of rotational invariance and zero stress. That leaves the modes at the superlattice's own wavevectors as they were calculated.", "The zone's boundary is listed only where a wave doubles the cell. The softest mode there has 46% of its kinetic energy on Ba, 33% on Se and 21% on In, and moves the atoms mostly along c.", "The dispersion's lines are in the reciprocal axes of the conventional cell, and run from Γ up to the wave that doubles the primitive cell. A point with * is interpolated, which is least sure for the lowest branches, and can make a real mode imaginary, or an imaginary one real. At ζ = 0 the longitudinal modes have their shift for that direction. On a superlattice under 10 Å across, a low mode with * can be off by half or more, as one was in our test of HfVGe."]}, "run_times": {"this_property": ["r²SCAN+rVV10 single point, 145 runs: from 12 s (18 atoms, 64 k-points) to 2.1 min (36 atoms, 32 k-points) on 16 vCPUs, summing to 2.4 h.", "r²SCAN DFPT permittivity and Born charges with their ground state (18 atoms, 81 k-points, further k-points of its own for the field's response): 73 s on 16 vCPUs (AMD EPYC).", "phonopy, phonon spectrum and thermal properties from given force constants (18 atoms): 8 s on 4 vCPUs (Intel Xeon).", "phonopy, phonon spectrum and thermal properties from given force constants (18 atoms): 28 s on 1 vCPU (Intel Xeon).", "phonopy, phonon density of states from given force constants (18 atoms): 7 s on 1 vCPU (Intel Xeon).", "phonopy, phonon dispersion from given force constants (18 atoms): 1 s on 1 vCPU (Intel Xeon).", "Together these used 39 vCPU-hours."]}}